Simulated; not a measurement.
{"formula": "TaFeRh2", "space_group": "P4/mmm", "property": "relaxed structure and formation energy", "method": {"name": "r²SCAN", "program": "dft", "known_error": "On magnetic metals in our tests, it missed measured formation enthalpies by 0.08 eV per atom and volumes by 2% on average. Its competing phases and elements may have used any of our builds. Put on one zero, their energies agreed within 0.13 meV per atom in nine of ten, but about one magnetic run in fifty ended in another state."}, "notes": ["A learned potential took the relaxation's first steps, and DFT finished it. No distortion of lower symmetry was looked for, except any that an order of spins or orbitals brings, so the crystal may be unstable against one.", "The values with spin–orbit coupling rest on a further run, with no atom moved and the spins started along c. All the others leave it out.", "The hull is built from a list of measured and predicted phases of these elements, in the same method. Most of those were relaxed by a learned potential and then loosely by DFT, which in a few left the potential's cell as it was.", "In our tests the cohesive energies of 22 transition metals missed by 0.4 eV per atom on average, and a compound carries its elements' errors in proportion.", "The states at the Fermi level are averaged over about 0.1 eV.", "The formation energy is relative to bcc Ta, ferromagnetic bcc Fe and fcc Rh.", "Our list of phases has no other structure of this formula, so none was compared.", "r²SCAN puts the magnetic metals Cr, Fe and Co too low in energy beside many of their compounds, so one that has been made can seem unstable, most of all where that element is among its competing phases. In our tests, the formation energies of CoSb, Co₂P, Zr₂Co, HfCo₂, FeGe, FeSi and Cr₃Si lay about 0.1 to 0.2 eV per atom above measured ones, but those of Pt's alloys with Cr or Fe (CrPt₃, FePt, FePt₃ and Fe₃Pt) lay about as far below.", "r²SCAN can give a metal moments that are too large, or that the real one lacks, and can choose the wrong order."], "structure": {"cell": {"a": 3.934, "c": 3.672}, "sites": [["Ta", "1a", 0, 0, 0], ["Fe", "1c", 0.5, 0.5, 0], ["Rh", "2e", 0, 0.5, 0.5]], "relaxed_in": "r²SCAN", "before_relaxation": {"source": "a calculated one from the Alexandria database", "space_group": "P4/mmm", "cell": {"a": 3.921, "c": 3.743}, "sites": [["Ta", "1a", 0, 0, 0], ["Fe", "1c", 0.5, 0.5, 0], ["Rh", "2e", 0, 0.5, 0.5]]}}, "values": {"formation_energy_eV_per_atom": -0.459, "energy_above_hull_meV_per_atom": 16, "cohesive_energy_eV_per_atom": 6.33, "band_gap_eV": 0.0, "states_at_fermi_level_per_eV_per_atom": 0.41, "unenhanced_sommerfeld_coefficient_mJ_per_K2_per_mol_of_atoms": 0.96, "density_g_per_cm3": 12.93, "volume_Å3_per_atom": 14.21, "magnetic_order": "ferromagnetic", "kind_of_order_is_decided_in_this_method": true, "net_moment_μB_per_formula_unit": 2.71, "formation_energy_with_spin_orbit_eV_per_atom": -0.461, "band_gap_with_spin_orbit_eV": 0.0, "states_at_fermi_level_with_spin_orbit_per_eV_per_atom": 0.42, "dimensions_of_bonding": 3, "is_polar": false, "nearest_neighbours_Å": {"Fe–Rh": 2.69, "Ta–Rh": 2.69}, "neighbours": {"Ta": "8 Rh at 2.69 Å and 4 Fe at 2.78 Å [cuboctahedron]", "Fe": "8 Rh at 2.69 Å and 4 Ta at 2.78 Å [cuboctahedron]", "Rh": "4 Ta at 2.69 Å, 4 Fe at 2.69 Å and 4 Rh at 2.78 Å [cuboctahedron]"}, "shortest_distances_of_other_pairs_Å": {"Ta–Ta": 3.67, "Fe–Fe": 3.67}, "lowest_mixture_of_other_formulas": [{"formula": "TaRh2", "space_group": "I4_1/amd", "share_of_atoms": 0.75, "formation_energy_eV_per_atom": -0.633, "structure_is_from": "our own calculations"}, {"formula": "Fe", "share_of_atoms": 0.25}], "energy_above_that_mixture_meV_per_atom": 16}, "run_times": {"relaxation_and_ground_state": ["The learned potential PET-OMat, first guess at the structure, which DFT may not use (4 atoms): 8 s on 4 vCPUs (AMD EPYC).", "r²SCAN single point, 12 runs: from 4 s (4 atoms, 588 k-points, light settings) to 21 s (8 atoms, 784 k-points, spin-polarised) on 4 vCPUs (AMD EPYC), summing to 2.1 min.", "r²SCAN single point, 2 runs (16 atoms, spin-polarised): 12 s (160 k-points, light settings) and 28 s (392 k-points) on 16 vCPUs (AMD EPYC).", "r²SCAN relaxation (4 atoms, 640 k-points, spin-polarised, 5 steps): 15 s on 4 vCPUs (AMD EPYC).", "r²SCAN relaxation, 5 runs (spin-polarised): from 10 s (8 atoms, 320 k-points, 4 steps) to 35 s (16 atoms, 392 k-points, 4 steps) on 16 vCPUs (AMD EPYC), summing to 1.7 min.", "r²SCAN single point with band energies (4 atoms, 3,718 k-points, bands at 333 k-points, spin-polarised): 11 s on 16 vCPUs (AMD EPYC).", "r²SCAN single point with density of states (4 atoms, 2,662 k-points, spin-polarised): 20 s on 4 vCPUs (AMD EPYC).", "r²SCAN+SOC single point with density of states (4 atoms, 2,662 k-points): 16 s on 16 vCPUs (AMD EPYC).", "Together these used 56 vCPU-minutes."]}}